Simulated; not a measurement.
{"formula": "Ti7Cr6", "space_group": "C2/m", "property": "magnetic ground state among collinear orders", "method": {"name": "r²SCAN", "program": "dft", "known_error": "On metals of V to Ni other than oxides and halides in our tests, it told rightly whether a magnet has a net moment or is an antiferromagnet in 82 of 96, made strong magnets' net moments 14% too large on average, and gave moments to 13 of 22 that have no magnetic order. Its competing phases and elements may have used any of our builds. Put on one zero, their energies agreed within 0.13 meV per atom in nine of ten, but about one magnetic run in fifty ended in another state."}, "notes": ["The moments are spins alone, and a site's is that within a sphere whose radius is about 0.4 of its atom's shortest bond.", "A label such as Ti2 counts that element's sites, in the structure's order.", "r²SCAN puts the magnetic metals Cr, Fe and Co too low in energy beside many of their compounds, so one that has been made can seem unstable, most of all where that element is among its competing phases.", "Plain r²SCAN's moments in the antiferromagnetic metals that we tested were about right where the measured ones are large, but 1 to 2 μB too high where those are about 2 μB or less. Plain r²SCAN also gives moments, small or large, to many metals that have no magnetic order."], "caution": "Some of these results are doubtful; see the notes after them.", "values": {"magnetic_order": "antiferromagnetic", "kind_of_order_is_decided_in_this_method": true, "net_moment_μB_per_formula_unit": 0.0, "site_moments_μB": {"Ti2": [0.25, -0.25], "Ti3": [0.42, -0.42], "Ti4": [0.33, -0.33], "Cr2": [2.03, -2.03], "Cr1": [2.27, -2.27]}, "list_of_orders": [{"order": "spins opposed in 2/3 of the Cr–Cr pairs at 2.43 Å, 2/3 at 4.31 Å, 1/3 at 4.50 Å and 2/3 at 5.01 Å", "energy_meV_per_magnetic_atom": -80}, {"order": "spins opposed in 2/3 of the Cr–Cr pairs at 2.43 Å, 2/3 at 4.31 Å, 1/3 at 4.50 Å and all at 5.01 Å", "energy_meV_per_magnetic_atom": -75}, {"order": "the ground state's order (spins opposed in 2/3 of the Cr–Cr pairs at 2.43 Å, 2/3 at 4.31 Å, 1/3 at 4.50 Å and none at 5.01 Å)", "energy_meV_per_magnetic_atom": -74}, {"order": "spins opposed in 2/3 of the Cr–Cr pairs at 2.43 Å, 2/3 at 4.31 Å, 2/3 at 4.50 Å and none at 5.01 Å", "energy_meV_per_magnetic_atom": -72}, {"order": "no moments", "energy_meV_per_magnetic_atom": 0}]}, "structure": {"cell": {"a": 8.281, "b": 5.192, "c": 9.76, "beta": 109.06}, "sites": [["Ti", "2a", 0, 0, 0], ["Ti", "4i", 0.1764, 0, 0.501], ["Ti", "4i", 0.3542, 0, 0.0546], ["Ti", "4i", 0.4513, 0, 0.3631], ["Cr", "4i", 0.0854, 0, 0.7703], ["Cr", "8j", 0.1644, 0.261, 0.2296]], "relaxed_in": "r²SCAN", "starting_structure": "a calculated one from the Open Quantum Materials Database"}, "ground_state": {"method": "r²SCAN", "program": "dft", "energy_above_hull_meV_per_atom": 153}, "notes_on_the_results": {"notes": ["By their coarse meshes of k-points, the list's energies can be several meV off.", "The crystal's relaxation began in space group R-3m with 13 atoms in the primitive cell, and didn't keep that symmetry.", "Spins are opposed in all of the Cr1–Cr2 pairs at 2.41 Å and in all at 2.47 Å.", "This is the lowest state found from 30 collinear starts. The list's distances and energies, per Cr, are from rougher runs with fewer k-points, on one structure from earlier in the search, far from the final one. With the two compared states relaxed and with the full k-points, this state lies 23 meV per Cr below the state without moments. The order that is lowest in the list ends 14.2 meV per Cr above this one. The list leaves out further states, from −58 up.", "By our own fit to the orders' energies, the couplings compete. So a non-collinear order, which this search leaves out, may be lower."]}}